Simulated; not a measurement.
{"formula": "Sr7Nb6O21", "space_group": "R-3", "property": "band gap", "method": {"name": "HSE06, without phonons or spin–orbit coupling", "program": "dft", "known_error": "In our tests HSE06 closed several narrow gaps, of up to 0.3 eV, and an optical one of 0.75 eV. A zero can also be false where the real crystal has a lower symmetry."}, "notes": ["The calculation keeps the crystal's symmetry, so it could miss a gap that needs orbitals or charges to order, or atoms to pair."], "structure": {"cell": {"a": 5.679, "c": 48.532}, "sites": [["Sr", "3a", 0, 0, 0], ["Sr", "6c", 0, 0, 0.1525], ["Sr", "6c", 0, 0, 0.2327], ["Sr", "6c", 0, 0, 0.3837], ["Nb", "6c", 0, 0, 0.0728], ["Nb", "6c", 0, 0, 0.3095], ["Nb", "6c", 0, 0, 0.457], ["O", "9e", 0.5, 0, 0], ["O", "18f", 0.0048, 0.4623, 0.2398], ["O", "18f", 0.001, 0.4387, 0.1404], ["O", "18f", 0.0054, 0.5244, 0.6196]], "relaxed_in": "r²SCAN", "starting_structure": "a measured one from the Crystallography Open Database"}, "values": {"band_gap_eV": 0.0}, "ground_state": {"method": "r²SCAN", "program": "dft", "energy_above_hull_meV_per_atom": 0, "band_gap_eV": 0.0, "magnetic_order": "none"}, "notes_on_the_results": {"notes": ["The remaining notes are on the crystal's structure and ground state.", "The ground state's Fermi level lies about 0.4 eV above a gap of about 3.0 eV, with 2 electrons between them for every 34 atoms."]}, "run_times": {"this_property": ["HSE06 single point with band energies (34 atoms, 49 k-points, bands at 4 k-points): 3.2 min on 16 vCPUs (AMD EPYC).", "HSE06 single point (34 atoms, 49 k-points): 2.2 min on 16 vCPUs (AMD EPYC).", "Together these used 87 vCPU-minutes."]}}